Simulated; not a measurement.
{"formula": "C18H16FeNO3Re", "space_group": "P-1", "property": "orbital make-up of the electronic states", "method": {"name": "r²SCAN+rVV10, with Löwdin's projections of the states", "program": "our DFT code", "known_error": "In our tests on 61 crystals, our DFT code and VASP agreed within 0.05 eV on a centre and 1 point on a share nine times in ten, but another choice of orbitals often changes a share by 10 to 60% of itself, and typically moves a centre by 0.1 eV, or by 0.3 for an early metal's d and 0.7 for a metal's p."}, "notes": ["Our DFT code projects the states on free atoms' orbitals, made orthogonal by Löwdin's method, and our own script averages over energy, so counts and shares are approximate.", "A shell's centre is the mean energy of the middle 80% of its filled states, over all its element's atoms, and its marks are the means around their 10% and 90% points. Its count includes its share of the bonds, so a formally empty shell has one too.", "Energies are from the valence-band top, and states are counted down to −12 eV. A shell may have gaps between its marks, so its centre is a mean and needn't be a level. Weight in a distant band can pull a mark far out, and the centre too.", "The shares of the highest filled and the lowest empty state are means over any states that are degenerate with them. Those within 0.3 eV can differ, since a flatter band nearby can outweigh that state.", "The rest of the states lies in shells that aren't named, such as most elements' outer s, or in no orbital, as between the atoms. Most metals' empty p shells aren't projected on, so their neighbours' counts and shares take in part of that weight.", "These states are calculated without spin–orbit coupling, which would split Re 5d."], "caution": "Some of these results are doubtful; see the notes after them.", "structure": {"cell": {"a": 5.85, "b": 11.445, "c": 13.473, "alpha": 69.09, "beta": 75.63, "gamma": 74.98}, "sites": [["N", "2i", 0.1011, 0.1405, 0.366], ["H", "2i", 0.0014, 0.4616, 0.7628], ["H", "2i", 0.1057, 0.8641, 0.0065], ["H", "2i", 0.1191, 0.4117, 0.0867], ["H", "2i", 0.2384, 0.6299, 0.9831], ["H", "2i", 0.1943, 0.7329, 0.6911], ["H", "2i", 0.2696, 0.8325, 0.3801], ["H", "2i", 0.2332, 0.5369, 0.3992], ["H", "2i", 0.2628, 0.4266, 0.5297], ["H", "2i", 0.314, 0.541, 0.8304], ["H", "2i", 0.3286, 0.0317, 0.0525], ["H", "2i", 0.3321, 0.8877, 0.7419], ["H", "2i", 0.2997, 0.6468, 0.1361], ["H", "2i", 0.381, 1, 0.4244], ["H", "2i", 0.3695, 0.8431, 0.1832], ["H", "2i", 0.4679, 0.2036, 0.1088], ["H", "2i", 0.5149, 0.4338, 0.4233], ["Re", "2i", 0.223, 0.3038, 0.4038], ["Fe", "2i", 0.2405, 0.2886, 0.9284], ["C", "2i", -0.0047, 0.1793, 0.0233], ["C", "2i", 0.0735, 0.6963, 0.9655], ["C", "2i", 0.0393, 0.0411, 0.6878], ["C", "2i", 0.0955, 0.8299, 0.6782], ["C", "2i", 0.1117, 0.13, 0.7181], ["C", "2i", 0.1151, 0.3259, 0.0714], ["C", "2i", 0.1642, 0.928, 0.3607], ["C", "2i", 0.1719, 0.9163, 0.706], ["C", "2i", 0.1752, 0.4087, 0.7817], ["C", "2i", 0.182, 0.2025, 0.7459], ["C", "2i", 0.2268, 0.0213, 0.3858], ["C", "2i", 0.2263, 0.1245, 0.0536], ["C", "2i", 0.2801, 0.282, 0.7761], ["C", "2i", 0.2999, 0.2151, 0.0835], ["C", "2i", 0.3199, 0.4417, 0.443], ["C", "2i", 0.34, 0.4504, 0.8175], ["C", "2i", 0.4548, 0.6489, 0.1647], ["C", "2i", 0.491, 0.7533, 0.1886], ["O", "2i", 0.081, 0.6596, 0.5545], ["O", "2i", 0.3283, 0.3505, 0.2673], ["O", "2i", 0.3899, 0.1734, 0.4823]], "relaxed_in": "r²SCAN+rVV10", "starting_structure": "a measured one from the Crystallography Open Database"}, "values": {"filled_shells": {"N 2p": {"electrons_per_atom": 3.6, "centre_eV": -5.21, "lower_mark_eV": -10.5, "upper_mark_eV": -1.8}, "H 1s": {"electrons_per_atom": 0.7, "centre_eV": -6.55, "lower_mark_eV": -9.6, "upper_mark_eV": -4.3}, "Re 5d": {"electrons_per_atom": 4.0, "centre_eV": -5.97, "lower_mark_eV": -6.8, "upper_mark_eV": -4.4}, "Fe 3d": {"electrons_per_atom": 6.7, "centre_eV": -0.59, "lower_mark_eV": -3.6, "upper_mark_eV": 0.0}, "C 2p": {"electrons_per_atom": 2.8, "centre_eV": -5.17, "lower_mark_eV": -9.3, "upper_mark_eV": -1.8}, "O 2p": {"electrons_per_atom": 4.6, "centre_eV": -4.2, "lower_mark_eV": -6.5, "upper_mark_eV": -2.8}}, "shares_within_0.3_eV_of_the_valence_band_top_percent": {"Fe 3d": 79, "C 2p": 19, "the rest": 1}, "shares_within_0.3_eV_of_the_conduction_band_bottom_percent": {"Re 5d": 53, "O 2p": 40, "H 1s": 2, "C 2p": 2, "the rest": 2}, "shares_of_the_highest_filled_state_percent": {"Fe 3d": 80, "C 2p": 19, "the rest": 1}, "shares_of_the_lowest_empty_state_percent": {"Re 5d": 52, "O 2p": 39, "C 2p": 3, "H 1s": 2, "Fe 3d": 1, "N 2p": 1, "the rest": 3}}, "ground_state": {"method": "r²SCAN+rVV10", "program": "our DFT code", "energy_above_hull_meV_per_atom": 268, "magnetic_order": "none"}, "notes_on_the_results": {"notes": ["What a shell has below the lowest energy that is counted, as in the 2s bands of N, O and F, is left out, so its count can be short. That limit may run through a band here, so the marks and centres of N 2p may depend on it.", "The remaining notes are on the crystal's structure and ground state.", "Its volume ends 5% smaller than in the measured structure from which it began. The calculation leaves out thermal and zero-point expansion.", "In our tests on crystals of molecules, so narrow a gap in r²SCAN+rVV10 was typically 40 to 50% narrower than HSE06's."]}, "run_times": {"this_property": ["Our DFT code, r²SCAN+rVV10 single point with density of states (80 atoms, 45 k-points, 300-point k-mesh for the density of states): 8.2 min on 16 vCPUs (Intel Xeon)."]}}